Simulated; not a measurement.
{"formula": "Mn2TaS6", "space_group": "C2/m", "property": "a calculation that gave no result", "of": {"calculation": "the phonons' Boltzmann equation", "settings": {"functional": "r2SCAN", "temperature": 300, "grain": 100}}, "method": {"name": "the phonons' Boltzmann equation, for the crystal as relaxed in r²SCAN+rVV10", "program": "dft"}, "notes": ["The remaining notes are on the crystal's structure and ground state.", "Without a U, r²SCAN+rVV10 can turn an insulating sulfide or selenide with moments into a metal, as r²SCAN did GaV₄S₈ in our tests, though most such metals had no gap in HSE06 either.", "r²SCAN+rVV10 can give a metal moments that are too large, or that the real one lacks, and can choose the wrong order."], "caution": "The crystal's structure or ground state is in some doubt; see the notes after the results.", "structure": {"cell": {"a": 15.067, "b": 3.407, "c": 14.246, "beta": 106.65}, "sites": [["Mn", "4i", 0.3282, 0, 0.0813], ["Mn", "4i", 0.3337, 0, 0.5829], ["Ta", "4i", 0.0128, 0, 0.75], ["S", "4i", 0.1644, 0, 0.3032], ["S", "4i", 0.1713, 0, 0.0346], ["S", "4i", 0.173, 0, 0.5325], ["S", "4i", 0.1731, 0, 0.7935], ["S", "4i", 0.4951, 0, 0.1283], ["S", "4i", 0.4971, 0, 0.6212]], "relaxed_in": "r²SCAN+rVV10", "starting_structure": "a calculated one from the Alexandria database"}, "ground_state": {"method": "r²SCAN+rVV10", "program": "dft", "energy_above_hull_meV_per_atom": 30, "magnetic_order": "antiferromagnetic"}, "notes_on_the_results": {"notes": ["The conductivity isn't settled, since in 9 of the 20 pairs of displaced supercells the electrons settled with other magnetic moments than the crystal's at rest. The supercells have other k-points and another smearing than the ground state, which can change a metal's moments too.", "The remaining notes are on the crystal's structure and ground state.", "The crystal's relaxation began in space group C2/m with 9 atoms in the primitive cell, and didn't keep that symmetry.", "Against the structure on which the magnetic orders were first compared, the lowest one's relaxation strains the crystal by up to 1.8% and shifts atoms by up to 0.19 Å."]}, "run_times": {"this_calculation": ["Drawing of randomly displaced supercells: 3 s on 4 vCPUs (AMD EPYC).", "r²SCAN+rVV10 single point, 42 runs (spin-polarised): from 99 s (144 atoms, 2×2×2 k-mesh) to 5.6 min (108 atoms, 36 k-points) on 16 vCPUs (AMD EPYC), summing to 2.4 h.", "r²SCAN+rVV10 single point, 2 runs (180 atoms, 3×3×3 k-mesh, spin-polarised): 6.7 to 7.8 min each on 32 vCPUs (Intel Xeon).", "Together these used 45 vCPU-hours."]}}